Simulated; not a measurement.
{"material": "amorphous SiO₂/largely crystalline HfO₂ with an oxide layer of 75% Nb and 25% Ta", "family": "dipole layers between amorphous silica and largely crystalline hafnia", "design": {"dopant": "Ta", "codopant": "Nb", "share": 75}, "added_cations_1e14_per_cm2": {"Nb": 5.44, "Ta": 1.81}, "method": "Learned potentials made this structure. NEP89 quenched the two films, and PET-MAD relaxed them, and then, with every mass set to 25 u, melted the middle of the stack at 5000 K, held it at 3200 K for 4.5 ps, cooled it to 1400 K in 9 ps and then to 100 K, and relaxed it. r²SCAN at 500 eV (PAW, Γ point, dipole correction) then relaxed it for up to 12 steps, towards 0.12 eV/Å. Atoms tagged 0 stayed where the potentials put them, and those tagged 2 moved as one body. The undoped stacks' and crystalline oxides' values were calculated beforehand in the DFT code, with the same PAW files. A threshold shift is the vacuum step of a blank, which is the same stack with a layer of HfO₂, less this stack's.", "check_against_measurements": "This method missed its check: for six elements, differences between mean shifts were 0.32 V off, where 0.25 was allowed and predicting no change gives 0.44. That supports a large change's direction, and not its size. The other quantities are unchecked. No measured shift was compared for Nb.", "limits": "There is no silicon channel, gate metal or fixed charge, and the layer was put at the interface by hand. The potentials have no explicit long-range electrostatics. PET-MAD's energies favour large dipoles more than r²SCAN's do, so it probably exaggerates differences between layers. The slab's free faces can set its gap. The melt's height is fixed by an assumed volume for each oxide, which the added thickness mostly repeats.", "note": "This is one small glass. Its step scatters from glass to glass by 0.6 to 1.2 V, depending on the layer, so only the mean of many is a prediction. A state's shares are as the DFT code divides it among the atoms, and another division would give other shares.", "zero_of_the_shifts": "The blank only adds HfO₂ to HfO₂, which should shift nothing, yet its vacuum step lies 0.26 ± 0.05 V from that of the stack with no layer, for an unknown cause. So the zero of these shifts is unsure by about that much, and those from the blank were mostly more negative than the measured ones.", "threshold_shift_of_all_cells_V": {"mean": -0.292, "standard_error": 0.065, "cells": 128, "mean_from_the_stack_with_no_layer": -0.027}, "r2SCAN": {"vacuum_step_hafnia_less_silica_eV": -1.627, "slab_gap_eV": 3.358, "highest_filled_state_shares": {"Si": 0.0, "O": 0.94, "Hf": 0.06, "Nb": 0.0, "Ta": 0.0}, "lowest_empty_state_shares": {"Si": 0.0, "O": 0.36, "Hf": 0.16, "Nb": 0.47, "Ta": 0.01}, "threshold_shift_V": 0.467, "largest_force_left_eV_per_angstrom": 0.119, "dopants": {"Nb": {"effective_coordination_number": 4.91, "oxygen_bond_angstrom": 1.935, "share_of_its_oxygens_on_Si": 0.31, "share_of_its_oxygens_on_Hf": 0.69}, "Ta": {"effective_coordination_number": 5.24, "oxygen_bond_angstrom": 1.95, "share_of_its_oxygens_on_Si": 0.4, "share_of_its_oxygens_on_Hf": 0.3}}, "Si_O_Si_bridges": 39, "oxygens_on_one_Si": 18, "O_O_bonds": 0}, "structure_from_the_learned_potentials": {"cell_angstrom": [10.5, 10.5, 30.0], "elements": "Si Si O O Si O Si O Si Si O O O O O O Si O O Si O O Si O O O O O Si O O O O Si O O Si Si O O Si O Si Si O O Si Si O O O O O O Si O O O O O O O Si O O Si O Si Si O O Si O O O O O O Hf O Hf O O O Hf O O O O O O O Hf O O Hf O O O Hf O Hf Hf Hf Hf O Hf O Hf Hf O Hf O O O O O Hf O O Hf Hf O O Hf Hf O O O O O O O O O Hf Hf O O O Hf O Hf Hf O Nb O O O O Ta O O O O O O O Nb O Ta O O Nb O O O Nb Nb O O Nb", "tags": "0101000011100001110111100100111111100110000111000101011000111001111011102221111221112111112212221111212212212112212121122121211112111222112111121111111111111111111111111111", "positions_angstrom": [[4.026, 0.804, 6.099], [8.697, 3.725, 13.26], [7.85, 9.579, 5.253], [10.042, 6.429, 11.873], [6.425, 9.243, 6.01], [7.815, 1.216, 8.467], [9.622, 6.257, 5.928], [5.628, 2.714, 8.746], [2.422, 3.789, 11.36], [1.162, 1.248, 11.053], [1.945, 7.76, 11.151], [0.784, 2.546, 5.408], [5.471, 4.987, 5.459], [0.204, 5.222, 5.228], [9.85, 6.064, 7.547], [2.964, 7.418, 13.497], [7.122, 2.424, 9.274], [1.956, 9.47, 9.014], [6.724, 6.075, 7.52], [7.092, 5.347, 8.949], [10.373, 4.722, 9.814], [2.071, 1.486, 9.703], [5.484, 3.579, 17.171], [9.876, 7.841, 5.581], [8.093, 5.905, 5.418], [2.415, 9.889, 14.693], [2.8, 4.302, 5.347], [1.184, 4.244, 7.421], [9.285, 5.423, 10.839], [6.995, 2.037, 10.844], [1.367, 6.665, 8.857], [8.692, 4.224, 11.719], [1.338, 1.091, 16.446], [4.611, 3.999, 9.065], [5.637, 5.117, 9.674], [3.598, 0.368, 7.632], [8.024, 10.09, 8.376], [1.323, 8.114, 9.673], [8.108, 6.145, 9.951], [4.524, 2.376, 5.943], [1.084, 0.961, 5.711], [5.212, 10.276, 5.626], [9.383, 9.387, 5.823], [9.404, 9.618, 10.839], [8.23, 2.158, 13.16], [1.981, 0.259, 12.069], [1.238, 4.073, 5.809], [2.177, 0.593, 8.421], [4.113, 4.438, 7.6], [6.237, 0.317, 12.742], [6.049, 7.687, 5.612], [5.868, 2.832, 13.223], [2.629, 0.649, 5.23], [8.084, 9.646, 9.908], [6.014, 10.139, 14.208], [6.734, 9.429, 7.613], [9.28, 9.691, 7.428], [1.032, 0.646, 7.299], [7.82, 3.856, 8.866], [4.81, 4.827, 17.994], [10.286, 8.493, 10.095], [10.432, 10.447, 5.13], [4.257, 4.004, 6.042], [8.843, 9.378, 12.346], [3.227, 3.968, 9.938], [1.395, 10.2, 13.475], [10.223, 0.556, 10.768], [0.467, 5.274, 8.441], [6.819, 1.805, 12.432], [5.034, 0.525, 15.133], [7.549, 10.068, 14.814], [6.55, 6.152, 5.926], [5.6, 9.769, 24.058], [8.065, 8.35, 22.716], [3.05, 9.893, 24.172], [5.352, 8.3, 18.53], [8.468, 1.258, 18.393], [0.118, 1.164, 22.018], [8.314, 3.328, 17.874], [0.073, 9.921, 24.215], [9.901, 1.346, 23.862], [3.197, 7.176, 16.162], [0.351, 8.241, 22.189], [7.481, 2.644, 20.727], [9.668, 4.684, 23.729], [0.64, 7.219, 17.258], [5.648, 6.652, 16.193], [9.275, 8.577, 19.421], [6.852, 4.091, 16.436], [0.364, 4.67, 22.045], [3.161, 6.55, 24.099], [8.089, 4.498, 22.545], [2.348, 1.135, 19.601], [0.665, 3.009, 24.008], [8.534, 6.376, 24.19], [6.821, 9.954, 22.489], [4.503, 2.93, 16.085], [1.854, 2.924, 20.431], [5.52, 5.045, 22.081], [5.679, 4.86, 20.045], [5.629, 1.294, 22.253], [3.953, 8.685, 20.181], [4.304, 8.233, 23.61], [1.994, 3.005, 22.483], [5.857, 1.578, 20.105], [2.817, 8.26, 22.196], [1.706, 9.956, 22.565], [4.721, 3.14, 20.337], [4.356, 1.046, 23.863], [9.016, 1.435, 20.362], [1.588, 6.465, 20.458], [9.726, 8.025, 23.767], [0.474, 6.436, 24.071], [4.329, 0.145, 19.93], [2.895, 4.798, 22.255], [7.426, 4.916, 18.927], [5.882, 1.737, 24.87], [4.246, 3.387, 14.025], [9.869, 6.142, 19.409], [8.752, 2.956, 24.571], [7.03, 6.325, 22.672], [0.721, 4.59, 19.852], [8.14, 0.866, 23.141], [7.41, 0.088, 20.62], [4.424, 4.934, 23.764], [7.581, 5.932, 15.738], [5.492, 8.587, 14.076], [2.668, 2.019, 14.574], [3.254, 1.706, 17.967], [3.581, 3.01, 23.933], [1.998, 9.701, 20.459], [5.287, 8.579, 21.8], [9.708, 2.313, 16.4], [5.653, 6.762, 24.046], [2.834, 1.142, 22.341], [1.788, 6.46, 22.501], [1.758, 8.772, 16.362], [7.031, 6.707, 20.666], [6.113, 4.289, 24.55], [9.651, 3.381, 19.42], [10.136, 0.495, 17.413], [2.822, 7.852, 18.586], [0.716, 7.899, 19.26], [6.942, 2.803, 23.631], [9.302, 4.975, 16.622], [4.414, 6.897, 17.863], [4.653, 5.362, 14.045], [8.45, 7.464, 14.603], [10.18, 3.581, 13.91], [1.096, 2.814, 11.458], [1.248, 6.83, 12.67], [0.34, 1.057, 19.261], [7.884, 4.809, 14.122], [4.423, 6.424, 19.826], [3.488, 3.084, 12.287], [0.567, 8.768, 13.356], [3.412, 9.81, 16.927], [6.22, 2.521, 18.189], [0.69, 2.425, 15.026], [0.785, 6.396, 14.65], [0.608, 5.487, 16.35], [1.97, 5.185, 12.068], [7.888, 7.155, 17.402], [9.083, 9.11, 14.253], [10.145, 9.497, 15.857], [0.991, 9.559, 18.031], [1.373, 4.848, 18.017], [8.228, 6.994, 19.175], [4.387, 7.112, 14.584], [1.597, 4.009, 15.619], [0.282, 0.82, 13.913], [3.399, 0.993, 16.17]]}, "structure_after_r2SCAN": {"cell_angstrom": [10.5, 10.5, 30.0], "elements": "Si Si O O Si O Si O Si Si O O O O O O Si O O Si O O Si O O O O O Si O O O O Si O O Si Si O O Si O Si Si O O Si Si O O O O O O Si O O O O O O O Si O O Si O Si Si O O Si O O O O O O Hf O Hf O O O Hf O O O O O O O Hf O O Hf O O O Hf O Hf Hf Hf Hf O Hf O Hf Hf O Hf O O O O O Hf O O Hf Hf O O Hf Hf O O O O O O O O O Hf Hf O O O Hf O Hf Hf O Nb O O O O Ta O O O O O O O Nb O Ta O O Nb O O O Nb Nb O O Nb", "tags": "0101000011100001110111100100111111100110000111000101011000111001111011102221111221112111112212221111212212212112212121122121211112111222112111121111111111111111111111111111", "positions_angstrom": [[4.026, 0.804, 6.099], [9.04, 3.65, 13.252], [7.85, 9.579, 5.253], [10.26, 6.413, 11.888], [6.425, 9.243, 6.01], [7.815, 1.216, 8.467], [9.622, 6.257, 5.928], [5.628, 2.714, 8.746], [2.612, 3.765, 11.4], [1.309, 1.241, 11.052], [2.13, 7.73, 11.079], [0.784, 2.546, 5.408], [5.471, 4.987, 5.459], [0.204, 5.222, 5.228], [9.85, 6.064, 7.547], [3.332, 7.337, 13.404], [7.146, 2.45, 9.241], [1.989, 9.487, 9.019], [6.724, 6.075, 7.52], [7.152, 5.36, 8.948], [10.446, 4.708, 9.823], [2.097, 1.545, 9.655], [6.047, 3.461, 17.101], [9.876, 7.841, 5.581], [8.093, 5.905, 5.418], [2.81, 9.81, 14.567], [2.8, 4.302, 5.347], [1.184, 4.244, 7.421], [9.414, 5.437, 10.872], [7.134, 2.107, 10.823], [1.395, 6.66, 8.826], [8.91, 4.196, 11.739], [1.837, 1.05, 16.406], [4.658, 4.022, 9.052], [5.697, 5.123, 9.67], [3.598, 0.368, 7.632], [8.024, 10.09, 8.376], [1.406, 8.097, 9.644], [8.185, 6.108, 9.997], [4.524, 2.376, 5.943], [1.084, 0.961, 5.711], [5.212, 10.276, 5.626], [9.383, 9.387, 5.823], [9.531, 9.616, 10.831], [8.533, 2.104, 13.105], [2.23, 0.24, 11.966], [1.238, 4.073, 5.809], [2.177, 0.593, 8.421], [4.113, 4.438, 7.6], [6.608, 0.265, 12.677], [6.049, 7.687, 5.612], [6.152, 2.762, 13.248], [2.629, 0.649, 5.23], [8.194, 9.669, 9.917], [6.44, 10.069, 14.133], [6.734, 9.429, 7.613], [9.28, 9.691, 7.428], [1.032, 0.646, 7.299], [7.85, 3.867, 8.803], [5.412, 4.722, 17.954], [10.387, 8.462, 10.112], [10.432, 10.447, 5.13], [4.257, 4.004, 6.042], [9.082, 9.327, 12.365], [3.297, 3.977, 9.941], [1.752, 10.17, 13.405], [10.367, 0.544, 10.803], [0.467, 5.274, 8.441], [7.1, 1.79, 12.399], [5.487, 0.454, 15.08], [7.943, 10.028, 14.807], [6.55, 6.152, 5.926], [6.358, 9.641, 23.995], [8.824, 8.222, 22.653], [3.808, 9.765, 24.108], [5.981, 8.199, 18.423], [9.074, 1.164, 18.384], [0.888, 1.048, 21.972], [8.911, 3.231, 17.842], [0.831, 9.793, 24.152], [10.66, 1.218, 23.799], [3.68, 7.035, 16.106], [1.096, 8.1, 22.118], [8.151, 2.56, 20.633], [10.427, 4.556, 23.666], [1.217, 7.115, 17.296], [6.149, 6.589, 16.104], [9.948, 8.489, 19.399], [7.426, 4.001, 16.42], [1.116, 4.536, 21.989], [3.92, 6.422, 24.036], [8.848, 4.37, 22.482], [3.0, 0.995, 19.554], [1.423, 2.881, 23.945], [9.293, 6.248, 24.126], [7.58, 9.826, 22.426], [5.007, 2.867, 16.035], [2.543, 2.8, 20.363], [6.286, 4.898, 22.021], [6.345, 4.742, 19.983], [6.388, 1.166, 22.19], [4.678, 8.55, 20.114], [5.063, 8.104, 23.547], [2.753, 2.877, 22.42], [6.539, 1.454, 20.031], [3.576, 8.132, 22.133], [2.464, 9.828, 22.502], [5.399, 3.009, 20.295], [5.115, 0.918, 23.799], [9.709, 1.354, 20.317], [2.305, 6.318, 20.398], [10.485, 7.897, 23.704], [1.233, 6.308, 24.008], [5.007, 0.026, 19.869], [3.653, 4.67, 22.192], [8.072, 4.832, 18.877], [6.64, 1.608, 24.807], [4.544, 3.375, 14.017], [10.548, 6.041, 19.421], [9.51, 2.828, 24.508], [7.789, 6.196, 22.609], [1.398, 4.47, 19.783], [8.899, 0.738, 23.078], [8.124, -0.017, 20.567], [5.182, 4.805, 23.701], [8.075, 5.875, 15.742], [5.905, 8.531, 13.993], [3.093, 1.909, 14.526], [3.844, 1.536, 17.904], [4.339, 2.882, 23.87], [2.675, 9.549, 20.395], [6.033, 8.479, 21.738], [10.24, 2.243, 16.393], [6.411, 6.634, 23.983], [3.593, 1.014, 22.278], [2.546, 6.332, 22.438], [2.208, 8.625, 16.225], [7.75, 6.614, 20.625], [6.871, 4.161, 24.487], [10.322, 3.273, 19.356], [10.71, 0.368, 17.391], [3.474, 7.736, 18.577], [1.407, 7.823, 19.28], [7.7, 2.675, 23.568], [9.874, 4.908, 16.586], [5.019, 6.795, 17.787], [5.051, 5.321, 13.986], [8.881, 7.408, 14.576], [10.528, 3.478, 13.9], [1.303, 2.779, 11.556], [1.508, 6.836, 12.633], [0.981, 0.92, 19.225], [8.293, 4.759, 14.134], [5.138, 6.342, 19.786], [3.759, 3.128, 12.275], [0.886, 8.766, 13.28], [3.88, 9.648, 16.761], [6.802, 2.402, 18.114], [1.137, 2.377, 14.981], [1.211, 6.503, 14.689], [1.161, 5.429, 16.32], [2.157, 5.157, 12.102], [8.484, 7.087, 17.38], [9.466, 9.065, 14.242], [10.603, 9.412, 15.827], [1.593, 9.442, 17.944], [1.992, 4.716, 17.921], [8.918, 6.909, 19.136], [4.773, 7.06, 14.476], [2.12, 4.012, 15.403], [0.658, 0.78, 13.913], [3.878, 0.867, 16.091]]}, "run_times": ["melt and quench of 2 cells with the learned potential PET-MAD, 64 runs (172 atoms): 2,526 to 6,703 s each on 4 vCPUs (AMD EPYC, Intel Xeon).", "r²SCAN relaxation, 128 runs (172 atoms): 105 to 1,336 s each on 16 vCPUs (AMD EPYC, Intel Xeon).", "HSE06 single point, 4 runs (172 atoms): 536 to 884 s each on 16 vCPUs (AMD EPYC)."]}